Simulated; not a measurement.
{"formula": "Ti4AlGeN2", "space_group": "P-6m2", "property": "relaxed structure and formation energy", "method": {"name": "r²SCAN", "program": "dft", "known_error": "On compounds other than oxides and halides in our tests, it missed measured formation enthalpies by 0.06 eV per atom and volumes by 1.6% on average. Its competing phases and elements may have used any of our builds. Put on one zero, their energies agreed within 0.13 meV per atom in nine of ten, but about one magnetic run in fifty ended in another state."}, "notes": ["A learned potential took the relaxation's first steps, and DFT finished it. No distortion of lower symmetry was looked for, except any that an order of spins or orbitals brings, so the crystal may be unstable against one.", "The hull is built from a list of measured and predicted phases of these elements, in the same method. Most of those were relaxed by a learned potential and then loosely by DFT, which in a few left the potential's cell as it was.", "In our tests the cohesive energies of 22 transition metals missed by 0.4 eV per atom on average, and a compound carries its elements' errors in proportion.", "The states at the Fermi level are averaged over about 0.1 eV.", "A label such as Ti1 counts that element's sites, in the structure's order.", "Our list of phases has no other structure of this formula, so none was compared."], "structure": {"cell": {"a": 2.996, "c": 13.263}, "sites": [["Ti", "2g", 0, 0, 0.344], ["Ti", "2h", "1/3", "2/3", 0.1685], ["Al", "1a", 0, 0, 0], ["Ge", "1d", "1/3", "2/3", 0.5], ["N", "2i", "2/3", "1/3", 0.2553]], "relaxed_in": "r²SCAN", "before_relaxation": {"source": "a calculated one from the Open Quantum Materials Database", "space_group": "P-6m2", "cell": {"a": 3.004, "c": 13.29}, "sites": [["Ti", "2g", 0, 0, 0.3431], ["Ti", "2h", "1/3", "2/3", 0.1671], ["Al", "1a", 0, 0, 0], ["Ge", "1d", "1/3", "2/3", 0.5], ["N", "2i", "2/3", "1/3", 0.254]]}}, "values": {"formation_energy_eV_per_atom": -1.292, "energy_above_hull_meV_per_atom": 42, "cohesive_energy_eV_per_atom": 5.76, "band_gap_eV": 0.0, "states_at_fermi_level_per_eV_per_atom": 0.44, "unenhanced_sommerfeld_coefficient_mJ_per_K2_per_mol_of_atoms": 1.03, "density_g_per_cm3": 5.14, "volume_Å3_per_atom": 12.89, "magnetic_order": "none", "dimensions_of_bonding": 3, "is_polar": false, "nearest_neighbours_Å": {"Ti–N": 2.08, "Ti–Ge": 2.7, "Ti–Al": 2.83}, "neighbours": {"Ti1": "3 N at 2.09 Å, 3 Ge at 2.70 Å and 9 Ti (3 at 2.90 and 6 at 3.00 Å)", "Ti2": "3 N at 2.08 Å, 3 Al at 2.83 Å and 9 Ti (3 at 2.90 and 6 at 3.00 Å)", "Al": "6 Ti at 2.83 Å and 6 Al at 3.00 Å [anticuboctahedron]", "Ge": "6 Ti at 2.70 Å and 6 Ge at 3.00 Å [anticuboctahedron]", "N": "6 Ti (3 at 2.08 and 3 at 2.09 Å) [NTi₆ octahedron]"}, "lowest_mixture_of_other_formulas": [{"formula": "AlTi4N3", "space_group": "P6_3/mmc", "share_of_atoms": 0.548, "formation_energy_eV_per_atom": -1.639, "structure_is_from": "the Materials Project"}, {"formula": "Ti5Ge3N", "space_group": "P6_3/mcm", "share_of_atoms": 0.375, "formation_energy_eV_per_atom": -1.053, "structure_is_by_analogy": true}, {"formula": "TiAl3", "space_group": "I4/mmm", "share_of_atoms": 0.071, "formation_energy_eV_per_atom": -0.44}, {"formula": "AlN", "space_group": "P6_3mc", "share_of_atoms": 0.006, "formation_energy_eV_per_atom": -1.631, "structure_is_from": "the Materials Project"}], "energy_above_that_mixture_meV_per_atom": 42}, "notes_on_the_results": {"notes": ["Through its 3 N, each Ti shares edges with 3 Ti, and corners with 9 Ti (Ti–N–Ti 91 to 179°). That count leaves out Al and Ge.", "The formation energy is relative to ω-Ti (lower in r²SCAN than its usual form), fcc Al, diamond Ge and N₂ molecules.", "No lower state came from starting with parallel spins."]}, "run_times": {"relaxation_and_ground_state": ["The learned potential PET-MAD, first guess at the structure, which DFT may not use (8 atoms): 16 s on 4 vCPUs (AMD EPYC).", "r²SCAN single point, 5 runs (8 atoms): from 10 s (432 k-points, light settings) to 21 s (1,156 k-points) on 4 vCPUs, summing to 72 s.", "r²SCAN relaxation (8 atoms, 432 k-points, 5 steps): 16 s on 4 vCPUs (AMD EPYC).", "r²SCAN relaxation (8 atoms, 1,156 k-points, 5 steps): 11 s on 16 vCPUs (AMD EPYC).", "r²SCAN single point with band energies (8 atoms, 507 k-points, bands at 174 k-points): 26 s on 4 vCPUs (Intel Xeon).", "Together these used 12 vCPU-minutes."]}}